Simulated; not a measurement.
{"formula": "Ba4Mg3In", "space_group": "P4/mmm", "property": "plasma frequency and Fermi velocity", "method": {"name": "r²SCAN", "program": "The DFT code and BoltzTraP2 26.3.1", "known_error": "In our tests on 28 metals, its plasma frequencies missed the measured ones by 13% in the median and were mostly too high, most of all in the magnets Fe and FeSn, at 1.7 and 2.6 times the measured."}, "notes": ["BoltzTraP2 interpolated the bands from 432 irreducible k-points. The sums over the Fermi surface are at 300 K, without spin–orbit coupling. The plasma frequency is Drude's, unscreened. All electrons are taken to have one mean free path λ, which isn't calculated. Correlations that make electrons heavier are left out."], "structure": {"cell": {"a": 4.325, "c": 17.544}, "sites": [["Ba", "2g", 0, 0, 0.1278], ["Ba", "2g", 0, 0, 0.3833], ["Mg", "1c", 0.5, 0.5, 0], ["Mg", "2h", 0.5, 0.5, 0.2531], ["In", "1d", 0.5, 0.5, 0.5]], "relaxed_in": "r²SCAN", "starting_structure": "a calculated one from the Alexandria database"}, "values": {"plasma_frequency_eV": 3.2, "rms_fermi_velocity_1e5_m_per_s": 4.59, "resistivity_times_mean_free_path_1e-16_ohm_m2": 22.9, "lowest_plasma_frequency_eV": 2.62, "highest_plasma_frequency_eV": 3.46, "resistivity_times_mean_free_path_along_best_axis_1e-16_ohm_m2": 19.7, "resistivity_times_mean_free_path_along_worst_axis_1e-16_ohm_m2": 33.4}, "ground_state": {"method": "r²SCAN", "program": "dft", "energy_above_hull_meV_per_atom": 55, "magnetic_order": "none"}, "notes_on_the_results": {"notes": ["The plasma frequency is 3.46 eV in the ab plane and 2.62 along c, with a root mean square of 3.20. On their own k-mesh, these sums have 0.76 states per eV and atom at the Fermi level.", "The resistivity times λ is 19.7 × 10⁻¹⁶ Ω m² in the ab plane and 33.4 along c, with a harmonic mean of 22.9."]}, "run_times": {"this_property": ["r²SCAN single point with band energies (8 atoms, 243 k-points, bands at 40 k-points): 18 s on 4 vCPUs (AMD EPYC).", "r²SCAN single point with band energies, 6 runs (8 atoms, 243 k-points): from 7 s (bands at 84 k-points) to 17 s (bands at 320 k-points) on 16 vCPUs (AMD EPYC), summing to 76 s.", "BoltzTraP2, band interpolation and Boltzmann transport, 4 runs (8 atoms, 8 bands): from 4 s (40 irreducible k-points) to 5 s (432 irreducible k-points) on 4 vCPUs (AMD EPYC), summing to 18 s.", "Together these used 23 vCPU-minutes."]}}